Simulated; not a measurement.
{"formula": "La4Rh2In5", "space_group": "P2/m", "property": "Bader charges", "method": {"name": "r²SCAN, with Bader's analysis of the density", "program": "our DFT code", "known_error": "In our tests on over 100 crystals, our DFT code's and VASP's mean charges of an element differed by 0.01 e in the median, and by about 0.3 e at most, in perchlorates, where our DFT code's match a calculation with all the electrons."}, "notes": ["Sites are numbered by element in the order of the structure's list, and are given only where an element's atoms differ by 0.05 e or more.", "A Bader charge is not an oxidation state: in a salt it's usually smaller, and in an alloy it also counts how the atoms share the space.", "Our own script averages the atoms' charges, and gives any maximum of the density on a bond between two like atoms of a non-metal or metalloid to those atoms.", "Electrons between the atoms, as in an electride, count as an atom's unless the density has a maximum there."], "values": {"mean_charges_e": {"La": 1.34, "Rh": -1.3, "In": -0.55}, "charges_of_unlike_sites_e": {"La1": 1.37, "La2": 1.3, "In1": -0.5, "In2": -0.55, "In3": -0.56}, "mean_basin_volumes_Å3": {"La": 23.6, "Rh": 24.0, "In": 31.4}}, "structure": {"cell": {"a": 7.917, "b": 3.862, "c": 9.802, "beta": 93.98}, "sites": [["La", "2m", 0.2783, 0, 0.5544], ["La", "2m", 0.3295, 0, 0.1498], ["Rh", "2n", 0.4192, 0.5, 0.3542], ["In", "1b", 0, 0.5, 0], ["In", "2n", 0.0463, 0.5, 0.3195], ["In", "2n", 0.3143, 0.5, 0.8443]], "relaxed_in": "r²SCAN", "starting_structure": "a calculated one from the Alexandria database"}, "ground_state": {"method": "r²SCAN", "program": "our DFT code", "energy_above_hull_meV_per_atom": 79, "magnetic_order": "none"}, "run_times": {"this_property": ["Our DFT code, r²SCAN single point with Bader charges (11 atoms, 300 k-points): 26 s on 16 vCPUs (AMD EPYC)."]}}